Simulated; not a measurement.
{"formula": "Cs4InCl5", "space_group": "I4", "property": "orbital make-up of the electronic states", "method": {"name": "r²SCAN+rVV10, with Löwdin's projections of the states", "program": "our DFT code", "known_error": "In our tests on 61 crystals, our DFT code and VASP agreed within 0.05 eV on a centre and 1 point on a share nine times in ten, but another choice of orbitals often changes a share by 10 to 60% of itself, and typically moves a centre by 0.1 eV, or by 0.3 for an early metal's d and 0.7 for a metal's p."}, "notes": ["Our DFT code projects the states on free atoms' orbitals, made orthogonal by Löwdin's method, and our own script averages over energy, so counts and shares are approximate.", "A shell's centre is the mean energy of the middle 80% of its filled states, over all its element's atoms, and its marks are the means around their 10% and 90% points. Its count includes its share of the bonds, so a formally empty shell has one too.", "Energies are from the valence-band top, and states are counted down to −17 eV. A shell may have gaps between its marks, so its centre is a mean and needn't be a level. Weight in a distant band can pull a mark far out, and the centre too.", "The shares of the highest filled and the lowest empty state are means over any states that are degenerate with them. Those within 0.3 eV can differ, since a flatter band nearby can outweigh that state.", "The empty d shell of Cs isn't projected on, so the other atoms' shares take in part of that weight.", "These states are calculated without spin–orbit coupling, which would split Cs 5p and In 5p.", "The remaining notes are on the crystal's structure and ground state.", "The gap of a halide in r²SCAN+rVV10 is typically 25 to 35% too narrow, by our tests."], "caution": "Some of these results are doubtful; see the notes after them.", "values": {"filled_shells": {"Cs 5p": {"electrons_per_atom": 6.0, "centre_eV": -7.47, "lower_mark_eV": -7.7, "upper_mark_eV": -7.3}, "In 5s": {"electrons_per_atom": 1.8, "centre_eV": -2.13, "lower_mark_eV": -4.2, "upper_mark_eV": -0.1}, "In 5p": {"electrons_per_atom": 0.9, "centre_eV": null, "lower_mark_eV": null, "upper_mark_eV": -0.3}, "Cl 3p": {"electrons_per_atom": 5.7, "centre_eV": -2.03, "lower_mark_eV": -2.9, "upper_mark_eV": -1.7}}, "shares_within_0.3_eV_of_the_valence_band_top_percent": {"In 5s": 46, "Cl 3p": 41, "In 5p": 9, "the rest": 4}, "shares_within_0.3_eV_of_the_conduction_band_bottom_percent": {"In 5p": 50, "Cl 3p": 7, "In 5s": 2, "the rest": 41}, "shares_of_the_highest_filled_state_percent": {"In 5s": 48, "Cl 3p": 42, "In 5p": 8, "the rest": 2}, "shares_of_the_lowest_empty_state_percent": {"In 5p": 37, "Cl 3p": 6, "the rest": 57}}, "structure": {"cell": {"a": 10.57, "c": 6.903}, "sites": [["Cs", "8c", 0.0941, 0.2912, 0], ["In", "2a", 0, 0, 0.5515], ["Cl", "2a", 0, 0, 0.1663], ["Cl", "8c", 0.0913, 0.2866, 0.5008]], "relaxed_in": "r²SCAN+rVV10", "starting_structure": "a calculated one from the Alexandria database"}, "ground_state": {"method": "r²SCAN+rVV10", "program": "our DFT code", "energy_above_hull_meV_per_atom": 63, "magnetic_order": "none"}, "notes_on_the_results": {"notes": ["Part of In 5p lies far down, among the s bands, which pull its lower mark down to −14.4 eV, and can pull its centre too, which comes out at −4.02 eV, so neither is given as a value.", "The highest energy at which Cs 5p holds most of the states is −7.28 eV, and the next band begins 3.05 eV above that.", "The rest of the states lies in shells that aren't named, such as most elements' outer s, or in no orbital, as between the atoms. At the conduction-band bottom it is so large that the named shells are a poor description. Most metals' empty p shells aren't projected on, so their neighbours' counts and shares take in part of that weight.", "The remaining notes are on the crystal's structure and ground state.", "The crystal's relaxation moved far from the starting structure."]}, "run_times": {"this_property": ["Our DFT code, r²SCAN+rVV10 single point with density of states (10 atoms, 5×5×5 k-mesh, 10×10×10 k-mesh for the density of states): 41 s on 16 vCPUs (AMD EPYC)."]}}